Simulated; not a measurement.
{"material": "amorphous SiO₂/largely crystalline HfO₂ with an oxide layer of 75% Ti and 25% Pm", "family": "dipole layers between amorphous silica and largely crystalline hafnia", "design": {"dopant": "Ti", "codopant": "Pm", "share": 25}, "added_cations_1e14_per_cm2": {"Pm": 1.81, "Ti": 5.44}, "method": "Learned potentials made this structure. NEP89 quenched the two films, and PET-MAD relaxed them, and then, with every mass set to 25 u, melted the middle of the stack at 5000 K, held it at 3200 K for 4.5 ps, cooled it to 1400 K in 9 ps and then to 100 K, and relaxed it. r²SCAN in our DFT code at 500 eV (PAW, Γ point, dipole correction) then relaxed it for up to 12 steps, towards 0.12 eV/Å. Atoms tagged 0 stayed where the potentials put them, and those tagged 2 moved as one body. The undoped stacks' and crystalline oxides' values were calculated beforehand in our DFT code, with the same PAW files. A threshold shift is the vacuum step of a blank, which is the same stack with a layer of HfO₂, less this stack's. The learned potential is poor for open 4f shells, so it melted La in place of Pm, and only the DFT relaxation tells the two apart. There Pm is trivalent, with its 4f electrons held in the core, so their levels are left out of the gap.", "check_against_measurements": "This method missed its check: for six elements, differences between mean shifts were 0.32 V off, where 0.25 was allowed and predicting no change gives 0.44. That supports a large change's direction, and not its size. The other quantities are unchecked. No measured shift was compared for Pm. Measured with Ti alone, in other stacks: about +0.25 V for 1 nm of its oxide (Maeng et al., Applied Physics Letters 96, 082905, 2010).", "limits": "There is no silicon channel, gate metal or fixed charge, and the layer was put at the interface by hand. The potentials have no explicit long-range electrostatics. PET-MAD's energies favour large dipoles more than r²SCAN's do, so it probably exaggerates differences between layers. The slab's free faces can set its gap. The melt's height is fixed by an assumed volume for each oxide, which the added thickness mostly repeats.", "note": "This is one small glass. Its step scatters from glass to glass by 0.6 to 1.2 V, depending on the layer, so only the mean of many is a prediction. A state's shares are as our DFT code divides it among the atoms, and another division would give other shares.", "caution": "Some of these results are doubtful; see the notes after them.", "zero_of_the_shifts": "The blank only adds HfO₂ to HfO₂, which should shift nothing, yet its vacuum step lies 0.26 ± 0.05 V from that of the stack with no layer, for an unknown cause. So the zero of these shifts is unsure by about that much, and those from the blank were mostly more negative than the measured ones. This layer's mean shift is negative from the blank and positive from the stack with no layer, so the calculation doesn't show which way it moves a threshold.", "threshold_shift_of_all_cells_V": {"mean": -0.133, "standard_error": 0.073, "cells": 127, "mean_from_the_stack_with_no_layer": 0.135}, "r2SCAN": {"vacuum_step_hafnia_less_silica_eV": -1.965, "slab_gap_eV": 3.039, "highest_filled_state_shares": {"O": 0.95, "Si": 0.03, "Hf": 0.0, "Ti": 0.0, "Pm": 0.02}, "lowest_empty_state_shares": {"O": 0.23, "Si": 0.0, "Hf": 0.06, "Ti": 0.72, "Pm": 0.0}, "threshold_shift_V": 0.321, "largest_force_left_eV_per_angstrom": 0.104, "dopants": {"Pm": {"effective_coordination_number": 5.89, "oxygen_bond_angstrom": 2.418, "share_of_its_oxygens_on_Si": 0.31, "share_of_its_oxygens_on_Hf": 0.85}, "Ti": {"effective_coordination_number": 4.53, "oxygen_bond_angstrom": 1.886, "share_of_its_oxygens_on_Si": 0.25, "share_of_its_oxygens_on_Hf": 0.82}}, "Si_O_Si_bridges": 42, "oxygens_on_one_Si": 12, "O_O_bonds": 0}, "structure_from_the_learned_potentials": {"cell_angstrom": [10.5, 10.5, 29.0], "elements": "O O O O O O Si Si Si O O O Si O Si Si Si Si O O O O O Si O O O Si O O Si O O O Si O O O Si O O Si O O O O O Si Si O Si O O O O O Si O O Si O Si O Si Si Si O O Si O O O O Hf Hf O Hf Hf O O Hf O O O Hf O O O O O O O Hf O Hf O O O O O Hf Hf O O O Hf Hf Hf O Hf O Hf O O O Hf O Hf O O O O O Hf O O O O O Hf O O Hf O Hf O O O Hf O O Hf Hf O O O Ti O O Ti O O O O O O Ti O Pm Ti O Ti Ti O O Pm O", "tags": "11001100000011010001100001110101101101101100000100001011100001010101011112222112122221212122212121222122211211112112121221211112221211111111221211111111111111111111111", "positions_angstrom": [[8.662, 6.414, 12.701], [3.011, 5.544, 10.554], [2.245, 6.961, 5.926], [9.739, 0.756, 5.139], [0.319, 1.26, 10.846], [6.426, 10.183, 10.4], [4.377, 3.445, 6.707], [8.325, 4.834, 6.488], [2.793, 5.748, 6.854], [3.972, 4.904, 6.075], [1.731, 2.239, 8.778], [9.006, 8.667, 5.467], [3.692, 0.606, 11.387], [5.35, 8.85, 12.852], [6.05, 4.673, 8.716], [7.682, 0.313, 11.172], [5.438, 9.182, 6.544], [8.047, 7.608, 6.264], [8.058, 1.578, 6.91], [1.195, 3.776, 10.862], [4.085, 7.837, 10.579], [2.16, 9.079, 7.677], [0.265, 2.458, 6.716], [9.608, 6.411, 8.499], [4.755, 3.789, 8.268], [6.97, 3.968, 9.832], [2.655, 4.799, 13.018], [10.454, 10.176, 10.983], [3.973, 8.956, 5.868], [9.109, 4.144, 11.426], [6.451, 1.424, 6.788], [7.738, 1.912, 11.125], [8.951, 9.066, 16.588], [10.213, 9.863, 7.346], [9.551, 5.7, 11.531], [0.616, 5.983, 11.891], [1.187, 9.284, 5.269], [5.489, 6.004, 9.437], [5.632, 2.93, 15.391], [9.506, 5.06, 7.6], [9.289, 6.287, 10.053], [1.901, 5.023, 11.602], [5.422, 9.258, 8.187], [1.712, 4.614, 7.326], [3.032, 2.526, 6.594], [6.487, 8.022, 6.137], [5.645, 2.652, 6.076], [3.961, 6.495, 9.665], [9.346, 2.083, 6.05], [3.34, 6.514, 8.167], [2.411, 8.58, 6.141], [6.914, 4.845, 7.335], [3.513, 7.352, 13.26], [8.411, 7.38, 7.873], [0.781, 9.398, 9.829], [8.921, 10.108, 10.459], [1.482, 2.271, 10.396], [0.404, 7.352, 8.27], [8.251, 6.157, 5.551], [1.647, 2.975, 7.348], [6.047, 0.08, 5.984], [3.952, 8.396, 12.094], [5.942, 1.275, 8.321], [7.618, 3.504, 11.243], [10.173, 9.781, 5.726], [5.45, 0.008, 9.182], [8.738, 3.546, 5.566], [3.042, 9.743, 12.004], [0.667, 8.96, 8.29], [4.023, 0.322, 9.831], [0.603, 2.923, 18.74], [4.965, 0.986, 12.319], [0.542, 7.069, 15.43], [2.02, 4.377, 22.328], [9.017, 4.371, 22.334], [0.268, 0.236, 22.037], [0.274, 6.961, 23.43], [5.255, 3.297, 18.582], [5.407, 9.754, 20.182], [7.271, 5.486, 22.05], [7.394, 5.609, 19.752], [7.271, 0.237, 22.043], [5.523, 5.817, 23.861], [0.253, 2.957, 21.846], [3.77, 1.708, 23.429], [2.186, 9.213, 16.373], [2.018, 0.568, 23.846], [3.851, 4.71, 18.17], [5.517, 3.005, 23.814], [3.573, 6.599, 15.641], [2.028, 8.261, 23.793], [3.787, 8.21, 21.841], [0.264, 1.709, 23.428], [5.57, 8.389, 16.864], [3.778, 6.963, 23.429], [7.048, 4.199, 18.349], [9.024, 8.258, 23.806], [9.094, 9.942, 20.226], [2.024, 5.821, 23.852], [2.012, 3.007, 23.796], [5.524, 9.622, 22.325], [9.547, 8.771, 18.537], [9.02, 0.563, 23.854], [3.773, 0.237, 22.035], [5.528, 8.259, 23.804], [7.291, 0.437, 19.565], [2.003, 7.283, 16.816], [5.523, 4.372, 22.337], [1.438, 5.164, 17.356], [3.836, 0.742, 19.924], [1.974, 0.155, 20.275], [3.809, 5.909, 19.753], [5.515, 0.562, 23.852], [3.306, 2.426, 19.009], [5.754, 6.982, 19.517], [7.267, 1.709, 23.436], [9.437, 5.048, 17.55], [9.019, 9.622, 22.327], [1.953, 5.186, 20.131], [9.026, 5.815, 23.858], [3.778, 2.958, 21.848], [2.19, 2.117, 16.551], [3.775, 5.485, 22.044], [7.546, 5.136, 14.089], [5.019, 2.363, 16.789], [5.726, 1.744, 19.772], [7.276, 0.788, 17.437], [9.011, 3.006, 23.812], [7.266, 2.956, 21.851], [2.022, 9.626, 22.321], [8.853, 6.945, 19.336], [0.27, 5.483, 22.044], [3.23, 0.342, 16.447], [3.467, 7.549, 18.561], [0.126, 1.116, 19.839], [0.616, 7.458, 18.388], [4.481, 3.853, 14.713], [6.215, 1.642, 14.607], [0.099, 5.563, 19.162], [5.424, 4.626, 20.262], [0.268, 8.208, 21.844], [7.276, 6.962, 23.436], [5.002, 8.104, 14.817], [7.277, 8.207, 21.846], [6.849, 4.025, 12.568], [0.006, 9.532, 12.45], [9.83, 5.732, 15.875], [5.742, 6.238, 14.171], [9.41, 4.341, 14.853], [5.136, 8.474, 18.673], [8.716, 1.839, 19.426], [8.341, 6.624, 15.35], [4.384, 10.154, 14.958], [4.077, 10.294, 18.148], [0.112, 10.497, 18.276], [6.854, 9.211, 14.882], [2.134, 3.409, 17.825], [2.739, 1.877, 11.338], [8.718, 2.861, 17.264], [5.945, 0.172, 13.599], [7.296, 9.07, 18.576], [7.222, 9.587, 16.718], [3.912, 5.489, 14.148], [7.621, 10.393, 12.754], [9.087, 4.602, 20.238], [9.191, 8.526, 13.953], [6.942, 3.862, 15.617]]}, "structure_after_r2SCAN": {"cell_angstrom": [10.5, 10.5, 29.0], "elements": "O O O O O O Si Si Si O O O Si O Si Si Si Si O O O O O Si O O O Si O O Si O O O Si O O O Si O O Si O O O O O Si Si O Si O O O O O Si O O Si O Si O Si Si Si O O Si O O O O Hf Hf O Hf Hf O O Hf O O O Hf O O O O O O O Hf O Hf O O O O O Hf Hf O O O Hf Hf Hf O Hf O Hf O O O Hf O Hf O O O O O Hf O O O O O Hf O O Hf O Hf O O O Hf O O Hf Hf O O O Ti O O Ti O O O O O O Ti O Pm Ti O Ti Ti O O Pm O", "tags": "11001100000011010001100001110101101101101100000100001011100001010101011112222112122221212122212121222122211211112112121221211112221211111111221211111111111111111111111", "positions_angstrom": [[8.606, 6.435, 12.679], [3.012, 5.526, 10.569], [2.245, 6.961, 5.926], [9.739, 0.756, 5.139], [0.397, 1.209, 10.916], [6.452, 10.182, 10.372], [4.377, 3.445, 6.707], [8.325, 4.834, 6.488], [2.793, 5.748, 6.854], [3.972, 4.904, 6.075], [1.731, 2.239, 8.778], [9.006, 8.667, 5.467], [3.673, 0.642, 11.342], [5.247, 8.835, 12.731], [6.05, 4.673, 8.716], [7.715, 0.296, 11.138], [5.438, 9.182, 6.544], [8.047, 7.608, 6.264], [8.058, 1.578, 6.91], [1.13, 3.779, 10.807], [3.99, 7.867, 10.496], [2.16, 9.079, 7.677], [0.265, 2.458, 6.716], [9.608, 6.411, 8.499], [4.755, 3.789, 8.268], [6.976, 3.939, 9.807], [2.531, 4.741, 12.989], [10.474, 10.131, 11.006], [3.973, 8.956, 5.868], [9.075, 4.159, 11.445], [6.451, 1.424, 6.788], [7.764, 1.897, 11.148], [8.74, 9.039, 16.395], [10.213, 9.863, 7.346], [9.506, 5.718, 11.515], [0.574, 5.999, 11.838], [1.187, 9.284, 5.269], [5.478, 5.989, 9.465], [5.582, 2.834, 15.237], [9.506, 5.06, 7.6], [9.236, 6.294, 10.04], [1.838, 5.017, 11.552], [5.422, 9.258, 8.187], [1.712, 4.614, 7.326], [3.032, 2.526, 6.594], [6.487, 8.022, 6.137], [5.645, 2.652, 6.076], [3.944, 6.48, 9.656], [9.346, 2.083, 6.05], [3.34, 6.514, 8.167], [2.411, 8.58, 6.141], [6.914, 4.845, 7.335], [3.393, 7.361, 13.16], [8.411, 7.38, 7.873], [0.798, 9.376, 9.834], [8.962, 10.134, 10.408], [1.478, 2.272, 10.388], [0.404, 7.352, 8.27], [8.251, 6.157, 5.551], [1.647, 2.975, 7.348], [6.047, 0.08, 5.984], [3.83, 8.418, 11.999], [5.942, 1.275, 8.321], [7.603, 3.489, 11.224], [10.173, 9.781, 5.726], [5.457, 0.006, 9.172], [8.738, 3.546, 5.566], [2.961, 9.799, 11.949], [0.667, 8.96, 8.29], [4.024, 0.313, 9.807], [0.302, 2.789, 18.452], [4.958, 0.985, 12.262], [0.38, 7.074, 15.219], [1.737, 4.243, 22.107], [8.734, 4.237, 22.113], [-0.015, 0.102, 21.816], [-0.009, 6.826, 23.209], [4.97, 3.23, 18.378], [5.133, 9.659, 19.979], [6.988, 5.352, 21.828], [7.119, 5.555, 19.574], [6.988, 0.103, 21.822], [5.24, 5.683, 23.64], [-0.03, 2.823, 21.624], [3.487, 1.574, 23.208], [2.099, 9.166, 16.122], [1.735, 0.434, 23.626], [3.572, 4.653, 17.959], [5.234, 2.871, 23.593], [3.432, 6.508, 15.51], [1.746, 8.126, 23.572], [3.504, 8.076, 21.62], [-0.018, 1.575, 23.208], [5.371, 8.35, 16.68], [3.495, 6.828, 23.208], [6.775, 4.12, 18.197], [8.741, 8.124, 23.586], [8.841, 9.855, 20.02], [1.741, 5.687, 23.632], [1.729, 2.873, 23.574], [5.241, 9.488, 22.104], [9.3, 8.702, 18.327], [8.737, 0.428, 23.633], [3.49, 0.103, 21.814], [5.245, 8.125, 23.583], [7.037, 0.385, 19.383], [1.83, 7.267, 16.599], [5.24, 4.238, 22.116], [1.144, 5.111, 17.082], [3.567, 0.673, 19.709], [1.709, 0.061, 20.07], [3.54, 5.838, 19.545], [5.232, 0.428, 23.631], [3.021, 2.35, 18.783], [5.491, 6.895, 19.289], [6.984, 1.574, 23.215], [9.188, 4.987, 17.423], [8.736, 9.488, 22.106], [1.679, 5.105, 19.902], [8.744, 5.681, 23.637], [3.495, 2.824, 21.627], [2.007, 2.107, 16.297], [3.492, 5.35, 21.823], [7.455, 5.117, 14.04], [4.839, 2.277, 16.581], [5.445, 1.668, 19.559], [7.094, 0.772, 17.287], [8.728, 2.872, 23.591], [6.983, 2.821, 21.63], [1.739, 9.492, 22.1], [8.604, 6.895, 19.195], [-0.013, 5.349, 21.822], [3.09, 0.34, 16.206], [3.213, 7.499, 18.374], [-0.126, 1.021, 19.63], [0.365, 7.399, 18.141], [4.463, 3.751, 14.503], [6.259, 1.55, 14.529], [-0.186, 5.548, 18.994], [5.133, 4.545, 20.057], [-0.015, 8.074, 21.623], [6.993, 6.828, 23.215], [4.847, 8.05, 14.662], [6.994, 8.073, 21.625], [6.783, 4.001, 12.516], [-0.056, 9.447, 12.453], [9.781, 5.627, 15.765], [5.643, 6.208, 14.089], [9.327, 4.29, 14.707], [4.886, 8.415, 18.465], [8.466, 1.771, 19.305], [8.263, 6.545, 15.31], [4.344, 10.162, 14.835], [3.853, 10.251, 17.932], [-0.13, 10.409, 18.072], [6.741, 9.083, 14.722], [1.849, 3.347, 17.583], [2.787, 1.962, 11.292], [8.466, 2.865, 17.252], [5.93, 0.096, 13.491], [7.052, 9.029, 18.376], [7.009, 9.575, 16.536], [3.84, 5.402, 14.049], [7.63, 10.305, 12.7], [8.807, 4.524, 20.029], [9.093, 8.43, 13.926], [6.859, 3.792, 15.544]]}, "notes_on_the_results": {"known_limit": "Where our DFT code holds a lanthanide's 4f shell in the core, it uses pslibrary's PAW files with an added f projector. That projector was set by agreement with VASP, so a repeat in VASP isn't wholly independent. "}, "run_times": ["melt and quench of 2 cells with the learned potential PET-MAD, 64 runs (167 atoms): 2,032 to 8,424 s each on 4 vCPUs (AMD EPYC, Intel Xeon).", "r²SCAN relaxation in our DFT code, 128 runs (167 atoms): 123 to 1,285 s each on 16 vCPUs (AMD EPYC, Intel Xeon).", "HSE06 single point in our DFT code, 4 runs (167 atoms): 502 to 1,219 s each on 16 vCPUs (AMD EPYC, Intel Xeon)."]}